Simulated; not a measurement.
{"formula": "Pt2AgAu", "space_group": "R-3m", "property": "optical response and colour of a metal", "method": {"name": "r²SCAN", "program": "dft", "known_error": "In our tests on 21 metals, its reflectance near 633 nm missed the measured one by 4 percentage points in the median, but by 19 to 28 in copper, TiN and AuAl₂, and in an earlier test by 38 in VN."}, "notes": ["The spectrum is that of independent particles, without local fields or spin–orbit coupling. The free electrons' damping isn't calculated, but taken as 0.1 eV. The transitions between bands are smeared by 0.1 eV, and their lifetimes, which would smooth peaks and dips, are left out.", "A reflectance is a flat surface's at normal incidence, and the colour is that of its mirror reflection in daylight. They and ε are means over polarisations. The film is free-standing and has that mean ε, and the sunlight is AM1.5G. The sphere is far smaller than the wavelength, and a value for a range is a mean over photon energy.", "r²SCAN puts the filled d bands of Ag and Au too high, so any transitions from them begin too low, in a true metal by some tenths of an eV.", "The lowest plasmon is taken as the first energy at which ε₁ rises through zero with an ε₂ under 2, or under 5 if that zero is sharp. The strongest peak of energy loss can lie far higher. Over 8 eV ε₁ often grazes zero, so the plasmon can be many eV wide, and another zero could have counted. Its energy hasn't been tested against measurement."], "caution": "The crystal's structure or ground state is in some doubt; see the notes after the results.", "structure": {"cell": {"a": 2.803, "c": 28.529}, "sites": [["Pt", "6c", 0, 0, 0.2506], ["Ag", "3a", 0, 0, 0], ["Au", "3b", 0, 0, 0.5]], "relaxed_in": "r²SCAN", "starting_structure": "a calculated one from the Alexandria database"}, "values": {"unscreened_plasma_energy_of_free_electrons_eV": 6.95, "least_unscreened_plasma_energy_over_polarisations_eV": 5.55, "polarisation_of_plasmon_and_onset": "across c", "lowest_plasmon_eV": 23.98, "interband_onset_eV": null, "reflectance_percent": {"450 nm": 56, "550 nm": 61, "633 nm": 64, "650 nm": 65}, "permittivity_at_633_nm": {"ε1": -9.3, "ε2": 17}, "interband_ε2": {"0.5 eV": 40, "0.75 eV": 43, "1 eV": 33, "1.25 eV": 24, "1.5 eV": 20, "2 eV": 16, "3 eV": 10, "5 eV": 5.0}, "plasmonic_quality_−ε1/ε2_at_633_nm": 0.56, "colour_CIELAB": {"L*": 83, "a*": 0, "b*": 4, "C*": 4}, "sunlight_absorbed_by_an_opaque_piece_percent": 30, "daylight_through_a_10_nm_film_percent": 26, "width_of_hyperbolic_range_eV": 0.0, "absorption_of_a_small_sphere_in_water_um2_per_um3": {"400 to 700 nm": 19, "700 to 1350 nm": 4.0}, "mean_interband_ε2_from_800_to_2500_nm": 32}, "ground_state": {"method": "r²SCAN", "program": "dft", "energy_above_hull_meV_per_atom": 20, "magnetic_order": "none"}, "notes_on_the_results": {"notes": ["The free electrons' plasma energy is 6.95 eV (7.5 across c and 5.5 along c). The plasmon is given for light polarised across c, where the crystal conducts best. That polarisation's ε₁ first rises through zero at 5.51 eV, but with an ε₂ of 4.9 that is too damped to count as a plasmon. With such a loss a zero counts only if its width is under a fifth of its energy, and this one's width is more than that energy. The lowest zero that is sharp, or has little loss, is the plasmon at 23.98 eV.", "For light polarised across c, the ε₂ of the transitions between bands is already over 1 at 0.3 eV, the lowest energy that is looked at, so no onset is given. A clear window, in which it stays under 1 just above the plasmon, is looked for only where the plasmon lies under 5 eV.", "At 633 nm, depending on the polarisation, it reflects 65% across c and 62% along c, a contrast of 3 points.", "The absorption of a small sphere of it in water has no strong, clear peak between 0.5 and 5 eV, but rises to 84 μm² per μm³ by 5 eV. The sphere's plasmon needs ε₁ near −3.5 and a small ε₂.", "The remaining notes are on the crystal's structure and ground state.", "Another structure of this formula, one from our own calculations in space group P2/m, lies 20 meV per atom below the crystal."]}, "run_times": {"this_property": ["r²SCAN single point with independent-particle optics (4 atoms, 1,024 k-points, 71 bands, k·p interpolation between the k-points): 47 s on 4 vCPUs (AMD EPYC)."]}}